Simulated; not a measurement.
{"formula": "CaMnO3", "space_group": "Pnma", "property": "band gap and magnetic moments under pressure", "method": {"name": "r²SCAN+U (U = 1.7 eV on Mn), from cells of slightly less and more volume with the shape and atoms relaxed, at 0 K", "program": "dft", "known_error": "In our tests of r²SCAN on nine mostly stiff crystals without moments, the gap's dE/d ln V was on average 1.0 eV from the measured one and its dE/dP 7 meV per GPa, though a soft crystal's error per GPa can be many times that, and those tests say nothing of a magnet's slopes."}, "notes": ["The remaining notes are on the crystal's structure and ground state.", "In our tests on oxides, the gap in r²SCAN with a U missed measured ones by 0.5 eV on average, and was about as often too wide as too narrow.", "r²SCAN+U can choose the wrong magnetic order, or give one to a crystal that really has none."], "caution": "Some of these results are doubtful; see the notes after them.", "structure": {"cell": {"a": 5.281, "b": 7.433, "c": 5.248}, "sites": [["Ca", "4c", 0.0381, 0.25, 0.4929], ["Mn", "4a", 0, 0, 0], ["O", "4c", 0.4879, 0.25, 0.5697], ["O", "8d", 0.2121, 0.5361, 0.7112]], "relaxed_in": "r²SCAN+U (U = 1.7 eV on Mn)", "starting_structure": "a calculated one from the Materials Project"}, "values": {"gap_slope_with_pressure_meV_per_GPa": null, "gap_slope_with_log_volume_eV": null, "least_direct_gap_slope_with_log_volume_eV": -4.25, "log_moment_slope_with_log_volume": 0.54, "hydrostatic_bulk_modulus_GPa": 194}, "measured": ["The measured bulk modulus is 195 GPa, at room temperature, by x-ray diffraction under pressure, on a powder (Sani et al., arXiv:cond-mat/0304394, 2003).", "A bulk modulus that is fitted to volumes under pressure depends on how fast the fit lets it rise with pressure, and can be off by several per cent. At room temperature it also tends to lie below its value at 0 K.", "Measured: bulk modulus 195 GPa (orthorhombic perovskite, 300 K, synchrotron powder XRD in diamond anvil cell).", "Measured: bulk modulus 173.4 GPa (orthorhombic perovskite, powder, synchrotron XRD in diamond anvil cell).", "Measured: bulk modulus 171 GPa (orthorhombic perovskite, powder, angle-dispersive XRD under pressure)."], "ground_state": {"method": "r²SCAN+U", "program": "dft", "energy_above_hull_meV_per_atom": 12, "band_gap_eV": 1.56, "magnetic_order": "antiferromagnetic"}, "notes_on_the_results": {"notes": ["With 2% less and more volume (steps of 0.02 in ln V), and the shape and atoms relaxed, in the same magnetic order, the pressure changes by +4.06 and −3.71 GPa, which is a bulk modulus of 194 GPa. Each 1% of volume changes a by 0.36%, b by 0.33% and c by 0.31%.", "The r²SCAN+U gap changes by +76 meV when squeezed and by −86 meV when stretched. Those make no single slope. The squeezed side alone gives a dE/d ln V of −3.78 eV and the stretched side −4.31, and neither counts as a result.", "The least direct gap changes by +85 meV when squeezed and by −85 meV when stretched, so its dE/d ln V is −4.25 eV and its dE/dP is 21.9 meV per GPa.", "The integral of the spin density's size, which is 0.62 μB per atom, changes by −1.04% when squeezed and by +1.12% when stretched, so d ln m/d ln V is 0.54."]}, "run_times": {"this_property": ["r²SCAN+U relaxation in a fixed cell, 6 runs (20 atoms, 200 k-points, spin-polarised): from 18 s (1 step) to 46 s (4 steps) on 16 vCPUs (AMD EPYC), summing to 3.2 min.", "r²SCAN+U single point with band energies, 3 runs (20 atoms, 200 k-points, bands at 54 k-points, spin-polarised): 16 to 18 s each on 16 vCPUs (AMD EPYC), summing to 51 s.", "Together these used 65 vCPU-minutes."]}}